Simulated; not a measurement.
{"formula": "SbP4O12", "space_group": "P2_1", "property": "effective masses", "method": {"name": "r²SCAN without spin–orbit coupling or phonons, as the bare bands' conductivity masses, averaged over each edge's carriers at 300 K", "program": "The DFT code and BoltzTraP2 26.3.1"}, "notes": ["A carrier's mass is the harmonic mean over directions.", "The distance to the next band is the least at one k-point, among the states within 0.1 eV of the edge.", "The moments are held in their order, which a real crystal may have lost at 300 K. Another order, even of nearly the same energy, can halve or double a heavy mass.", "Coordinates of k are in the reciprocal axes of the conventional cell.", "The remaining notes are on the crystal's structure and ground state.", "r²SCAN can choose the wrong magnetic order, or give one to a crystal that really has none."], "caution": "Some of these results are doubtful; see the notes after them.", "structure": {"cell": {"a": 7.053, "b": 8.651, "c": 7.318, "beta": 89.62}, "sites": [["Sb", "2a", 0.2513, -0.0162, 0.2517], ["P", "2a", 0.0218, 0.1771, 0.6165], ["P", "2a", 0.0769, 0.4531, 0.0904], ["P", "2a", 0.4149, 0.253, 0.5658], ["P", "2a", 0.4405, 0.6432, 0.0886], ["O", "2a", 0.0011, 0.959, 0.1025], ["O", "2a", 0.0225, 0.0968, 0.811], ["O", "2a", 0.0458, 0.0606, 0.4677], ["O", "2a", 0.0684, 0.3103, 0.1958], ["O", "2a", 0.1506, 0.7778, 0.3932], ["O", "2a", 0.2041, 0.2821, 0.6364], ["O", "2a", 0.2953, 0.5075, 0.0659], ["O", "2a", 0.3492, 0.7992, 0.0659], ["O", "2a", 0.4145, 0.1928, 0.3764], ["O", "2a", 0.3886, 0.1103, 0.0266], ["O", "2a", 0.4948, 0.1252, 0.7023], ["O", "2a", 0.511, 0.4054, 0.5978]], "relaxed_in": "r²SCAN", "starting_structure": "a calculated one from the Materials Project"}, "values": {"electron_mass_mₑ": 5.0, "electron_masses_by_direction_mₑ": {"along b": 2.9, "at 19° from the normal to the bc plane": 4.9, "at 19° from c": 18}, "electron_density_of_states_mass_mₑ": 6.7, "effective_density_of_conduction_states_at_300_K_per_cm3": 4.4e+20, "conduction_bottom_at": "zone-boundary point k = (0, 0.5, 0)", "distance_to_the_next_conduction_band_of_its_spin_eV": 4.52, "hole_mass_mₑ": 5.3, "hole_masses_by_direction_mₑ": {"along b": 2.8, "at 2° from a": 6.5, "at 2° from the normal to the ab plane": 20}, "hole_density_of_states_mass_mₑ": 8.1, "effective_density_of_valence_states_at_300_K_per_cm3": 5.8e+20, "valence_top_at": "zone-boundary point k = (0.5, 0.5, 0.5)", "distance_to_the_next_valence_band_of_its_spin_eV": 1.25}, "ground_state": {"method": "r²SCAN", "program": "dft", "energy_above_hull_meV_per_atom": 56, "magnetic_order": "antiferromagnetic"}, "notes_on_the_results": {"notes": ["The gap of these bands, 0.49 eV, is well under HSE06's, 1.26, so their edges may be other states than the real ones, or have other shapes.", "The remaining notes are on the crystal's structure and ground state.", "Another structure of this formula, one from the Materials Project in space group C2/c, lies 14 meV per atom below the crystal.", "In r²SCAN, a gap as narrow as this crystal's is often half the real one, or less.", "By the formula's charges, its Sb has a partly filled s shell, so in the real crystal those ions may split into two valences, and have no moments. In our tests the lowest forms of BaBiO₃, SrBiO₃ and BiO₂ had two Bi sites and no moments."], "on_the_method": {"known_error": "We have no test on magnets or on bands as narrow as its electrons' and holes', whose masses depend strongly on the functional, and whose real carriers often hop as small polarons."}}, "run_times": {"this_property": ["r²SCAN single point with band energies, 5 runs (34 atoms, 90 k-points, spin-polarised): from 1.8 min (bands at 61 k-points) to 9.3 min (bands at 320 k-points) on 16 vCPUs (Intel Xeon), summing to 29 min.", "BoltzTraP2, band interpolation and Boltzmann transport (34 atoms, 4 bands, 588 irreducible k-points): 5 s on 4 vCPUs (AMD EPYC).", "Together these used 7.8 vCPU-hours."]}}